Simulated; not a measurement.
{"material": "amorphous Si₀.₈B₀.₂O₁.₉ on InGaAs₂", "family": "amorphous insulators on silicon, germanium and other cubic channels", "design": {"channel": "InGaAs2", "host": "Si", "guest": "B", "share": 0.2, "nitrogen": 0}, "what": "one cell of amorphous Si₀.₈B₀.₂O₁.₉", "formula": "B8O76Si32", "method": "Quenched from the melt with the learned potential PET-MAD, which also gave the vibrations, and relaxed with its cell in r²SCAN (our DFT code). The gap with vibrations is from one snapshot, so its difference from the gap at rest is noisy. A gap is at Γ. It passes over one filled level for every 20 anions, and up to as many empty ones that are spread over fewer than ten atoms. The optical permittivity is from r²SCAN in VASP.", "check_against_measurements": {"summary": "This method failed its check, against internal photoemission from one group on 12 channels and photoemission from seven groups on silicon. Between channels, a change in the insulator's conduction edge over the channel's valence edge was 0.68 eV off (root mean square), where 0.5 was allowed and predicting no change gives 0.70. A change of insulator was 0.69 eV off for electrons, against 0.64, and 0.87 for holes, against 0.92. Without silica, both were about twice as far off as predicting no change. Against internal photoemission, the conduction edges of insulators other than silica lay 0.5 eV too low on silicon, on average, and 0.5 eV too high on germanium. Barriers for holes were 0.7 eV too high on average, and Al₂O₃'s and HfO₂'s on silicon 0.9 to 2.3 eV too high. Nine of the alloy channels weren't compared, SiGe among them. The channel's gap, which the barrier for electrons subtracts, is unchecked, as are the density, the permittivity and the bonds.", "properties": {}}, "caveats": ["By our own rule, a cell is partly crystallised if its cations' strongest Bragg peak is over half a perfect crystal's. Glassy ones have 0.15 to 0.4 of it, and some lie between.", "The hybrid's gaps of these glasses can miss those of real films by about 2 eV either way. Silica's is 9.9 eV against a measured 8.9 (Afanas'ev and Stesmans, 2000)."], "quench_ps": 14.1, "partly_crystallised": false, "density_g_cm3": 2.198, "optical_permittivity_zz": 2.145, "gap_ev": {"r2scan": 6.452, "hse06": 7.6, "dielectric_dependent_pbe0": 10.642, "dielectric_dependent_pbe0_with_vibrations": 10.24}, "cations": {"B": {"anions_around": 3.0, "median_bond_angstrom": 1.368}, "Si": {"anions_around": 4.0, "median_bond_angstrom": 1.618}}, "largest_force_left_ev_angstrom": 0.04, "structure_from_learned_potential": {"lattice_angstrom": [[11.755, 0.0, 0.0], [0.0, 11.755, 0.0], [0.0, 0.0, 11.755]], "sites_fractional": [["B", 0.9009, 0.2434, 0.7798], ["O", 0.9981, 0.2702, 0.8398], ["O", 0.8078, 0.5031, 0.1669], ["O", 0.4274, 0.3903, 0.9382], ["O", 0.2753, 0.8551, 0.8651], ["O", 0.0895, 0.2298, 0.042], ["Si", 0.8411, 0.9184, 0.2121], ["B", 0.5756, 0.3708, 0.1215], ["O", 0.1339, 0.2418, 0.4609], ["Si", 0.8763, 0.1364, 0.3516], ["O", 0.2022, 0.4397, 0.8253], ["O", 0.022, 0.48, 0.2073], ["Si", 0.2038, 0.2709, 0.1053], ["Si", 0.3851, 0.89, 0.9412], ["O", 0.2046, 0.2197, 0.2328], ["O", 0.8064, 0.3051, 0.8098], ["O", 0.5464, 0.672, 0.1315], ["Si", 0.132, 0.518, 0.1314], ["O", 0.8708, 0.7032, 0.852], ["O", 0.5418, 0.8306, 0.3873], ["Si", 0.5214, 0.5851, 0.2363], ["B", 0.2365, 0.406, 0.7191], ["O", 0.7758, 0.225, 0.3172], ["O", 0.7616, 0.7744, 0.3559], ["B", 0.4854, 0.086, 0.8236], ["Si", 0.4665, 0.5694, 0.6351], ["O", 0.8562, 0.4056, 0.3569], ["O", 0.8477, 0.008, 0.3156], ["O", 0.3373, 0.3664, 0.4839], ["O", 0.5068, 0.2778, 0.1062], ["O", 0.5252, 0.0389, 0.4749], ["O", 0.8936, 0.3293, 0.0434], ["O", 0.2082, 0.5218, 0.397], ["O", 0.6609, 0.3621, 0.4083], ["Si", 0.1921, 0.1245, 0.5156], ["Si", 0.5033, 0.47, 0.8582], ["O", 0.393, 0.6003, 0.2831], ["O", 0.3132, 0.3174, 0.7017], ["O", 0.9979, 0.5272, 0.8124], ["Si", 0.9003, 0.5025, 0.2684], ["Si", 0.2619, 0.6234, 0.3184], ["O", 0.6092, 0.4011, 0.8059], ["Si", 0.1253, 0.1777, 0.3348], ["O", 0.1259, 0.0614, 0.6175], ["O", 0.425, 0.5083, 0.7514], ["O", 0.1739, 0.6663, 0.8128], ["Si", 0.3731, 0.276, 0.5814], ["B", 0.4345, 0.9629, 0.1561], ["O", 0.115, 0.8667, 0.5154], ["O", 0.5359, 0.9994, 0.1122], ["B", 0.6496, 0.9856, 0.11], ["Si", 0.6113, 0.7759, 0.6524], ["Si", 0.1237, 0.5486, 0.863], ["Si", 0.7696, 0.7942, 0.8696], ["O", 0.9049, 0.1233, 0.9537], ["Si", 0.5623, 0.6954, 0.9967], ["O", 0.3562, 0.9287, 0.0741], ["O", 0.5623, 0.4957, 0.5683], ["Si", 0.837, 0.0133, 0.9926], ["Si", 0.7294, 0.3951, 0.7421], ["Si", 0.061, 0.9378, 0.6218], ["O", 0.545, 0.4561, 0.1946], ["Si", 0.205, 0.7912, 0.7642], ["O", 0.9248, 0.9586, 0.6126], ["O", 0.6725, 0.3727, 0.0569], ["O", 0.9065, 0.966, 0.1011], ["O", 0.604, 0.6195, 0.3418], ["O", 0.5516, 0.8955, 0.6313], ["O", 0.5116, 0.6881, 0.684], ["O", 0.1916, 0.6222, 0.1999], ["O", 0.523, 0.0972, 0.7124], ["O", 0.8977, 0.6232, 0.3335], ["O", 0.2134, 0.4074, 0.1196], ["O", 0.8137, 0.5146, 0.9497], ["O", 0.2687, 0.7777, 0.64], ["O", 0.8954, 0.1578, 0.7041], ["Si", 0.8504, 0.0761, 0.6037], ["O", 0.3212, 0.1516, 0.5554], ["O", 0.6849, 0.755, 0.9722], ["Si", 0.5778, 0.0271, 0.605], ["Si", 0.87, 0.5672, 0.8365], ["O", 0.1085, 0.557, 0.0009], ["O", 0.8867, 0.1403, 0.488], ["O", 0.7009, 0.7949, 0.7521], ["O", 0.705, 0.9104, 0.1801], ["O", 0.7893, 0.5199, 0.7346], ["O", 0.4642, 0.7785, 0.9516], ["O", 0.4818, 0.1801, 0.892], ["O", 0.9951, 0.1731, 0.2919], ["O", 0.1784, 0.0601, 0.391], ["O", 0.7085, 0.0483, 0.0312], ["O", 0.717, 0.3438, 0.6157], ["O", 0.3079, 0.2217, 0.0307], ["O", 0.0926, 0.8693, 0.7377], ["Si", 0.2456, 0.8187, 0.5072], ["Si", 0.4325, 0.2624, 0.9902], ["O", 0.2476, 0.7343, 0.398], ["O", 0.4143, 0.9675, 0.2714], ["O", 0.3456, 0.9093, 0.4779], ["O", 0.9098, 0.8002, 0.2354], ["Si", 0.9732, 0.2412, 0.9734], ["O", 0.4523, 0.9833, 0.8653], ["Si", 0.457, 0.9395, 0.4016], ["Si", 0.6087, 0.3699, 0.5354], ["Si", 0.269, 0.4817, 0.5121], ["B", 0.7643, 0.3327, 0.3616], ["O", 0.3613, 0.5798, 0.5481], ["O", 0.7145, 0.0521, 0.6042], ["O", 0.8252, 0.9174, 0.8944], ["O", 0.5516, 0.5766, 0.9291], ["B", 0.8574, 0.7288, 0.3098], ["O", 0.6676, 0.7232, 0.5393], ["O", 0.1917, 0.4621, 0.6252], ["Si", 0.6399, 0.7363, 0.4056], ["Si", 0.7981, 0.4276, 0.0525], ["O", 0.5108, 0.2775, 0.5695]]}, "structure_after_r2scan": {"lattice_angstrom": [[11.991, -0.155, 0.347], [-0.155, 12.061, -0.458], [0.347, -0.458, 11.529]], "sites_fractional": [["B", 0.8946, 0.2391, 0.7797], ["O", 0.9877, 0.2666, 0.8413], ["O", 0.7934, 0.4983, 0.1691], ["O", 0.4292, 0.3922, 0.9346], ["O", 0.278, 0.8679, 0.8765], ["O", 0.0812, 0.2432, 0.0451], ["Si", 0.8459, 0.9057, 0.2046], ["B", 0.5716, 0.3734, 0.1059], ["O", 0.1303, 0.2398, 0.474], ["Si", 0.8832, 0.1255, 0.3604], ["O", 0.2005, 0.4624, 0.8279], ["O", 0.0058, 0.4929, 0.2049], ["Si", 0.1912, 0.288, 0.1088], ["Si", 0.3901, 0.8946, 0.9471], ["O", 0.194, 0.2428, 0.2372], ["O", 0.8077, 0.3098, 0.7932], ["O", 0.5384, 0.6854, 0.126], ["Si", 0.1205, 0.5303, 0.1361], ["O", 0.8609, 0.6987, 0.8545], ["O", 0.5331, 0.8236, 0.3875], ["Si", 0.5151, 0.5924, 0.2194], ["B", 0.2328, 0.4198, 0.7182], ["O", 0.7875, 0.2132, 0.342], ["O", 0.7496, 0.7798, 0.35], ["B", 0.4892, 0.0812, 0.8284], ["Si", 0.474, 0.5658, 0.6356], ["O", 0.8502, 0.403, 0.3488], ["O", 0.8534, 0.0017, 0.3091], ["O", 0.3387, 0.3669, 0.4763], ["O", 0.4978, 0.2847, 0.0994], ["O", 0.54, 0.0271, 0.4856], ["O", 0.8833, 0.326, 0.0439], ["O", 0.2182, 0.5222, 0.4006], ["O", 0.6573, 0.3523, 0.3951], ["Si", 0.1921, 0.1269, 0.5123], ["Si", 0.5049, 0.4693, 0.8531], ["O", 0.3864, 0.5964, 0.2653], ["O", 0.2993, 0.3275, 0.6967], ["O", 0.0002, 0.5381, 0.8146], ["Si", 0.8826, 0.505, 0.2684], ["Si", 0.2633, 0.6215, 0.3209], ["O", 0.6139, 0.4036, 0.8012], ["Si", 0.125, 0.1823, 0.3385], ["O", 0.1294, 0.0637, 0.617], ["O", 0.4313, 0.4998, 0.7472], ["O", 0.1653, 0.6855, 0.823], ["Si", 0.3672, 0.2834, 0.574], ["B", 0.4466, 0.9613, 0.1644], ["O", 0.128, 0.864, 0.5229], ["O", 0.5506, 0.9795, 0.1147], ["B", 0.6625, 0.9727, 0.1156], ["Si", 0.6109, 0.769, 0.6531], ["Si", 0.1198, 0.5674, 0.8679], ["Si", 0.7677, 0.7928, 0.8603], ["O", 0.9174, 0.1141, 0.9645], ["Si", 0.5531, 0.704, 0.9887], ["O", 0.3647, 0.9379, 0.0856], ["O", 0.5713, 0.4949, 0.5629], ["Si", 0.8482, 0.0043, 0.9926], ["Si", 0.7333, 0.3934, 0.7313], ["Si", 0.0709, 0.9406, 0.631], ["O", 0.5427, 0.4693, 0.1672], ["Si", 0.2052, 0.8044, 0.7758], ["O", 0.9371, 0.949, 0.6202], ["O", 0.6711, 0.3629, 0.0427], ["O", 0.9134, 0.9439, 0.0882], ["O", 0.594, 0.621, 0.3267], ["O", 0.5543, 0.8854, 0.6402], ["O", 0.5151, 0.6832, 0.6961], ["O", 0.1808, 0.6277, 0.2163], ["O", 0.5395, 0.0901, 0.719], ["O", 0.8724, 0.6263, 0.3379], ["O", 0.1984, 0.4221, 0.1203], ["O", 0.8169, 0.5089, 0.9498], ["O", 0.2732, 0.7829, 0.6485], ["O", 0.8846, 0.1396, 0.7197], ["Si", 0.8579, 0.0556, 0.6102], ["O", 0.3196, 0.1587, 0.5439], ["O", 0.6721, 0.7665, 0.9606], ["Si", 0.5912, 0.0101, 0.6113], ["Si", 0.8704, 0.5655, 0.8366], ["O", 0.1036, 0.5743, 0.0094], ["O", 0.898, 0.1193, 0.4972], ["O", 0.7119, 0.7867, 0.7369], ["O", 0.7129, 0.8973, 0.1768], ["O", 0.7989, 0.513, 0.7293], ["O", 0.4561, 0.7795, 0.9485], ["O", 0.4659, 0.1782, 0.8909], ["O", 0.9994, 0.1664, 0.298], ["O", 0.1821, 0.0683, 0.3784], ["O", 0.7254, 0.0418, 0.0476], ["O", 0.7135, 0.3414, 0.6011], ["O", 0.2959, 0.24, 0.0292], ["O", 0.1027, 0.886, 0.75], ["Si", 0.2558, 0.8212, 0.5174], ["Si", 0.4219, 0.2711, 0.9875], ["O", 0.2661, 0.7315, 0.4078], ["O", 0.4273, 0.9706, 0.2832], ["O", 0.349, 0.9167, 0.49], ["O", 0.905, 0.7897, 0.2299], ["Si", 0.9695, 0.2388, 0.9767], ["O", 0.4646, 0.981, 0.8722], ["Si", 0.4626, 0.937, 0.4097], ["Si", 0.6064, 0.3675, 0.5284], ["Si", 0.2786, 0.4842, 0.5104], ["B", 0.7663, 0.324, 0.3622], ["O", 0.3747, 0.5764, 0.549], ["O", 0.7268, 0.0218, 0.6045], ["O", 0.8266, 0.9144, 0.8835], ["O", 0.5474, 0.5819, 0.9221], ["B", 0.8443, 0.728, 0.3068], ["O", 0.6536, 0.7136, 0.5286], ["O", 0.1964, 0.4727, 0.6257], ["Si", 0.6292, 0.7351, 0.3974], ["Si", 0.7926, 0.4229, 0.0475], ["O", 0.5028, 0.2857, 0.5683]]}, "run_times": ["r²SCAN and HSE06 on the channel's crystal in our DFT code (8 atoms): 279 s on 16 vCPUs (AMD EPYC).", "melt, quench and vibrations of the glass with PET-MAD, 6 runs (116 atoms): 1,017 to 2,958 s each on 4 vCPUs (AMD EPYC, Intel Xeon).", "r²SCAN relaxation of the glass in our DFT code, 6 runs (116 atoms): 87 to 425 s each on 16 vCPUs (AMD EPYC, Intel Xeon).", "levels of the glass in our DFT code, once with HSE06 and twice with dielectric-dependent PBE0, 6 runs (116 atoms): 215 to 599 s each on 16 vCPUs (AMD EPYC, Intel Xeon).", "melt and quench of the insulator on the channel with PET-MAD, 10 runs (274 atoms): 664 to 2,406 s each on 16 vCPUs (AMD EPYC, Intel Xeon).", "r²SCAN relaxation of the stack in our DFT code, 10 runs (274 atoms): 222 to 612 s each on 16 vCPUs (AMD EPYC, Intel Xeon)."]}